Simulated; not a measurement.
{"material": "amorphous Si₆₄Ca₂₈B₈ oxide", "family": "silicate glasses and oxynitrides", "design": {"base": "Si", "second": "B", "second_percent": 8, "third": "Ca", "third_percent": 28, "fourth": null, "fourth_percent": 0, "nitrogen": 0}, "nominal_atomic_percent": {"B": 2.99, "Ca": 10.45, "O": 62.69, "Si": 23.88}, "method": "One cell of this glass, which learned potentials quenched from the melt and DFT then relaxed. One cell's values scatter about the glass's. Springs kept the hot anions from pairing. So fast a quench leaves more disorder than a real glass has, and the composition may really crystallise or unmix. VASP then calculated the cells in r²SCAN+rVV10 at one k-point, without spin. A cell counts as relaxed if no force is over 0.15 eV/Å. A learned potential proposes how the ions follow a strain or a field, and directions in which it slides are pinned. That can leave one cell's modulus a fifth too high. The moduli are Voigt's averages, an upper bound. Neighbours are counted within 1.32 times the cation's usual distance to its three nearest anions, and their means are over the cations. The mean bond length averages each kind of bond's median. The formation energy is from the elements' crystals and molecules, whose runs had their own cutoff and k-meshes, with no correction. The electrons' responses are plain r²SCAN's. The spectrum is of independent electrons on a finer mesh, with the empty bands raised by HSE06's shift. Tauc's line is fitted where α is 30,000 to 200,000 per cm, and no gap is given where it ends well below the cells' lowest transitions. The index is at 633 nm, from ε∞ in a finite field, with that spectrum's dispersion.", "check_against_measurements": {"summary": "Against measurements on dense films and bulk glasses of oxides and oxynitrides, this method's mean error, and its root-mean-square error in a change, were: density 1% low and 5% (45 cases); Young's modulus 18% low and 21% (29 cases); index 1% high and 3% (34 cases); dielectric constant κ 3% low and 37% (76 cases); Tauc gap 13% low and 23% (31 cases, and 1 with no value). Over amorphous materials of all sorts, they were 1% high and 2% for 50 bond lengths, and 1% high and 13% for 53 coordination numbers. No formation energy or thermal conductivity was compared.", "properties": {"density": {"bar": "met", "least_change_taken_as_resolved": "12%"}, "Young's modulus": {"bar": "missed, with an error in a change of 21% (23% among films), against a bar of 11% and 64% for predicting no change", "least_change_taken_as_resolved": "26%"}, "refractive index": {"bar": "missed, with an error in a change of 4.1% among films, against a bar of 3.5% and 19% for predicting no change", "least_change_taken_as_resolved": "7%"}, "dielectric constant κ": {"bar": "missed, with an error in a change of 37% (45% among films), against a bar of 15% and 90% for predicting no change", "least_change_taken_as_resolved": "45%"}, "Tauc gap": {"bar": "missed, with an error in a change of 23%, against a bar of 9% and 39% for predicting no change", "least_change_taken_as_resolved": "26%"}, "mean bond length": {"bar": "missed, with an error in a change of 2.7% among films, against a bar of 2% and 22% for predicting no change", "least_change_taken_as_resolved": "4%"}, "mean coordination number": {"bar": "missed, with an error in a change of 13% (15% among films), against a bar of 10% and 69% for predicting no change", "least_change_taken_as_resolved": "17%"}}}, "atoms_in_the_cell": {"B": 4, "Ca": 10, "O": 64, "Si": 24}, "density_g_per_cm3": 2.481, "youngs_modulus_gpa": 54.153, "mean_coordination": 4.263, "mean_bond_length_angstrom": 1.857, "formation_energy_ev_per_atom": -3.02, "static_dielectric_constant": 5.791, "refractive_index": 1.552, "tauc_gap_ev": 6.756, "bulk_modulus_gpa": 37.687, "shear_modulus_gpa": 21.481, "electronic_dielectric_constant": 2.375, "hse06_gap_between_levels_at_gamma_ev": 5.194, "failures": [], "structure_from_the_learned_potential": {"cubic_cell_side_angstrom": 11.307, "positions_angstrom": {"B": [[10.21, 4.583, 5.726], [4.349, 2.857, 4.459], [0.075, 6.773, 6.274], [3.252, 7.927, 1.711]], "Ca": [[10.043, 0.262, 2.449], [8.269, 3.11, 7.922], [11.155, 9.116, 10.807], [4.81, 5.812, 8.777], [2.251, 4.879, 5.773], [2.582, 8.304, 5.223], [3.876, 9.268, 8.789], [2.131, 0.514, 5.139], [7.071, 1.322, 5.197], [9.315, 6.132, 8.43]], "O": [[6.213, 4.794, 1.988], [8.76, 5.758, 2.245], [5.145, 2.5, 1.213], [2.874, 4.871, 8.075], [4.419, 0.393, 8.237], [9.236, 4.648, 6.621], [0.222, 1.164, 4.236], [3.698, 4.663, 1.045], [9.972, 7.763, 0.703], [3.323, 9.235, 1.281], [10.473, 8.116, 8.953], [4.247, 7.557, 7.301], [1.237, 0.695, 7.521], [5.882, 1.403, 9.761], [8.459, 10.134, 2.402], [7.134, 6.553, 11.294], [10.252, 11.197, 0.077], [10.458, 3.621, 4.76], [6.726, 9.207, 0.484], [8.128, 4.071, 11.26], [4.319, 7.4, 2.384], [5.612, 4.459, 10.761], [2.2, 6.265, 4.015], [10.215, 2.518, 0.141], [6.448, 0.361, 1.815], [6.785, 7.085, 3.185], [10.294, 1.345, 9.021], [5.281, 1.946, 3.777], [8.816, 9.574, 7.498], [2.637, 10.049, 6.689], [0.952, 3.11, 8.183], [9.864, 4.185, 9.362], [1.685, 9.83, 9.181], [10.187, 7.482, 6.499], [3.864, 0.378, 2.307], [1.618, 11.17, 1.292], [2.346, 10.018, 3.667], [3.435, 2.685, 9.286], [6.66, 3.267, 6.273], [1.378, 4.679, 1.935], [2.108, 7.224, 1.534], [4.969, 7.962, 4.856], [3.174, 2.489, 4.921], [10.473, 5.183, 0.459], [10.372, 1.894, 6.599], [1.287, 7.196, 6.562], [7.657, 8.155, 9.411], [3.498, 0.564, 10.799], [0.016, 9.865, 7.013], [6.764, 8.243, 6.843], [5.133, 7.798, 10.071], [7.21, 5.213, 8.952], [6.345, 10.149, 8.623], [7.366, 4.822, 4.274], [8.992, 1.434, 4.275], [11.278, 5.486, 5.765], [1.01, 1.253, 10.449], [11.166, 6.545, 2.704], [5.886, 5.844, 6.278], [5.886, 9.518, 2.973], [4.795, 4.158, 4.658], [2.307, 2.421, 1.041], [7.159, 0.981, 7.4], [1.804, 4.264, 10.517]], "Si": [[1.421, 6.159, 2.635], [10.349, 2.003, 4.92], [1.417, 10.35, 7.698], [5.187, 4.094, 0.987], [0.07, 1.77, 7.866], [6.245, 4.505, 5.392], [5.502, 8.004, 3.302], [2.8, 10.46, 2.216], [2.237, 4.018, 0.768], [6.603, 7.989, 10.705], [6.106, 0.441, 8.416], [2.123, 1.027, 0.263], [10.061, 6.41, 1.492], [10.684, 1.195, 10.613], [7.425, 9.048, 8.086], [7.321, 5.599, 2.86], [5.482, 7.419, 6.313], [5.199, 1.269, 2.249], [4.231, 1.349, 9.589], [9.748, 4.012, 10.939], [7.114, 5.097, 10.546], [2.212, 3.761, 9.005], [6.993, 10.088, 1.868], [10.262, 8.783, 7.533]]}}, "structure_relaxed_by_dft": {"cubic_cell_side_angstrom": 11.276, "positions_angstrom": {"B": [[10.108, 4.595, 5.673], [4.306, 2.872, 4.456], [0.078, 6.733, 6.244], [3.268, 7.852, 1.692]], "Ca": [[9.997, 0.227, 2.471], [8.249, 3.112, 7.889], [11.087, 9.093, 10.782], [4.806, 5.8, 8.752], [2.242, 4.851, 5.777], [2.601, 8.265, 5.237], [3.874, 9.255, 8.782], [2.108, 0.516, 5.074], [7.023, 1.276, 5.198], [9.263, 6.137, 8.378]], "O": [[6.203, 4.755, 1.991], [8.757, 5.694, 2.244], [5.12, 2.472, 1.205], [2.874, 4.88, 8.064], [4.444, 0.43, 8.199], [9.132, 4.692, 6.571], [0.206, 1.213, 4.195], [3.668, 4.628, 1.086], [9.867, 7.778, 0.709], [3.345, 9.167, 1.272], [10.464, 8.096, 8.905], [4.236, 7.546, 7.284], [1.222, 0.716, 7.471], [5.899, 1.434, 9.751], [8.435, 10.063, 2.45], [7.119, 6.526, 0.007], [10.19, 11.189, 0.08], [10.295, 3.646, 4.68], [6.726, 9.198, 0.478], [8.126, 4.05, 11.219], [4.332, 7.323, 2.371], [5.587, 4.44, 10.742], [2.187, 6.249, 4.012], [10.25, 2.557, 0.123], [6.446, 0.359, 1.848], [6.799, 7.045, 3.181], [10.256, 1.366, 8.984], [5.244, 1.957, 3.782], [8.813, 9.57, 7.476], [2.661, 10.047, 6.659], [0.959, 3.127, 8.163], [9.846, 4.203, 9.303], [1.678, 9.831, 9.149], [10.165, 7.471, 6.447], [3.858, 0.348, 2.318], [1.628, 11.091, 1.263], [2.331, 9.945, 3.648], [3.436, 2.703, 9.291], [6.598, 3.224, 6.28], [1.338, 4.632, 1.964], [2.122, 7.15, 1.506], [4.972, 7.923, 4.843], [3.119, 2.512, 4.899], [10.456, 5.224, 0.422], [10.343, 1.974, 6.564], [1.294, 7.143, 6.549], [7.661, 8.129, 9.394], [3.516, 0.548, 10.761], [0.043, 9.839, 6.948], [6.754, 8.248, 6.833], [5.132, 7.774, 10.048], [7.182, 5.202, 8.928], [6.351, 10.138, 8.636], [7.345, 4.768, 4.276], [8.935, 1.386, 4.281], [11.231, 5.439, 5.752], [1.013, 1.217, 10.394], [11.133, 6.57, 2.681], [5.907, 5.832, 6.286], [5.855, 9.468, 2.957], [4.763, 4.17, 4.675], [2.285, 2.38, 1.044], [7.205, 0.971, 7.398], [1.777, 4.254, 10.512]], "Si": [[1.406, 6.129, 2.631], [10.283, 2.03, 4.88], [1.429, 10.347, 7.658], [5.16, 4.071, 0.998], [0.067, 1.8, 7.829], [6.225, 4.483, 5.402], [5.503, 7.946, 3.29], [2.804, 10.389, 2.2], [2.207, 3.982, 0.795], [6.602, 7.965, 10.687], [6.13, 0.463, 8.412], [2.125, 0.992, 0.244], [10.015, 6.417, 1.483], [10.656, 1.209, 10.577], [7.427, 9.041, 8.081], [7.317, 5.55, 2.864], [5.481, 7.403, 6.308], [5.181, 1.259, 2.26], [4.244, 1.369, 9.568], [9.747, 4.033, 10.885], [7.093, 5.073, 10.526], [2.21, 3.775, 8.999], [6.98, 10.049, 1.881], [10.255, 8.767, 7.482]]}}, "run_times": ["melt and quench on the learned potential PET-MAD-S 1.6 (with VASP's single points, to correct its pressure), 6 runs (99 to 102 atoms): 5,075 to 7,399 s each on 4 vCPUs (AMD EPYC, Intel Xeon).", "r²SCAN+rVV10 relaxation in VASP, 6 runs (99 to 102 atoms): 277 to 1,961 s each on 16 vCPUs (AMD EPYC, Intel Xeon).", "r²SCAN response to a field in VASP, 4 runs (99 to 102 atoms): 780 to 2,984 s each on 16 vCPUs (AMD EPYC, Intel Xeon).", "r²SCAN+rVV10 force constants in VASP, 4 runs (99 to 102 atoms): 518 to 1,382 s each on 16 vCPUs (AMD EPYC, Intel Xeon).", "r²SCAN+rVV10 elastic constants in VASP, 6 runs (99 to 102 atoms): 685 to 1,883 s each on 16 vCPUs (AMD EPYC, Intel Xeon).", "HSE06 levels in VASP, 4 runs (99 to 102 atoms): 203 to 298 s each on 16 vCPUs (AMD EPYC).", "r²SCAN optical spectrum in VASP, 4 runs (99 to 102 atoms): 690 to 926 s each on 16 vCPUs (AMD EPYC)."]}